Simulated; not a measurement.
{"formula": "In6SnBi4", "space_group": "P-6m2", "property": "plasma frequency and Fermi velocity", "method": {"name": "r²SCAN+rVV10", "program": "The DFT code and BoltzTraP2 26.3.1", "known_error": "In our tests on 28 metals, its plasma frequencies missed the measured ones by 13% in the median and were mostly too high, most of all in the magnets Fe and FeSn, at 1.7 and 2.6 times the measured."}, "notes": ["BoltzTraP2 interpolated the bands from 6720 irreducible k-points. The sums over the Fermi surface are at 300 K, without spin–orbit coupling. The plasma frequency is Drude's, unscreened. All electrons are taken to have one mean free path λ, which isn't calculated. Correlations that make electrons heavier are left out."], "caution": "The crystal's structure or ground state is in some doubt; see the notes after the results.", "structure": {"cell": {"a": 10.586, "c": 3.324}, "sites": [["In", "3j", 0.5033, 0.4967, 0], ["In", "3k", 0.1505, 0.8495, 0.5], ["Sn", "1a", 0, 0, 0], ["Bi", "1c", "1/3", "2/3", 0], ["Bi", "3k", 0.8054, 0.1946, 0.5]], "relaxed_in": "r²SCAN+rVV10", "starting_structure": "a calculated one from the Alexandria database"}, "values": {"plasma_frequency_eV": 4.51, "rms_fermi_velocity_1e5_m_per_s": 7.43, "resistivity_times_mean_free_path_1e-16_ohm_m2": 19.4, "lowest_plasma_frequency_eV": 3.71, "highest_plasma_frequency_eV": 5.79, "resistivity_times_mean_free_path_along_best_axis_1e-16_ohm_m2": 13.4, "resistivity_times_mean_free_path_along_worst_axis_1e-16_ohm_m2": 24.9}, "ground_state": {"method": "r²SCAN+rVV10", "program": "dft", "energy_above_hull_meV_per_atom": 139, "magnetic_order": "none"}, "notes_on_the_results": {"notes": ["The plasma frequency is 3.71 eV in the ab plane and 5.79 along c, with a root mean square of 4.51. On their own k-mesh, these sums have 0.41 states per eV and atom at the Fermi level.", "The resistivity times λ is 24.9 × 10⁻¹⁶ Ω m² in the ab plane and 13.4 along c, with a harmonic mean of 19.4.", "The remaining notes are on the crystal's structure and ground state.", "The crystal's relaxation moved far from the starting structure."]}, "run_times": {"this_property": ["r²SCAN+rVV10 single point with band energies, 17 runs (11 atoms, 192 k-points): from 12 s (bands at 40 k-points) to 2.4 min (bands at 1,680 k-points) on 16 vCPUs, summing to 18 min.", "BoltzTraP2, band interpolation and Boltzmann transport, 6 runs (11 atoms, 10 bands): from 7 s (180 irreducible k-points) to 63 s (2,600 irreducible k-points) on 4 vCPUs (AMD EPYC), summing to 1.9 min.", "BoltzTraP2, band interpolation and Boltzmann transport (11 atoms, 10 bands, 6,720 irreducible k-points): 4.9 min on 32 vCPUs (AMD EPYC).", "Together these used 7.5 vCPU-hours."]}}